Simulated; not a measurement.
{"formula": "Ba2In2O5", "space_group": "Ima2", "property": "point defect", "of": {"defect": "interstitial H"}, "method": {"name": "HSE06 supercell at one k-point, with the atoms held where r²SCAN left them after a search in PBEsol, and corrected for its size", "program": "VASP 6.6.1, with our DFT code for the band gap and the permittivities, and pydefect 0.10.1 for the correction", "known_error": "Hydrogen's levels were 0.09 eV from measured ones on average in eight semiconductors."}, "notes": ["Charges from +1 to −1 were calculated, in a supercell of 90 atoms whose images lie 12.6 Å apart. There, at one mean-value k-point, away from Γ, VASP relaxed eleven defect structures with PBEsol, and then, with r²SCAN, the best at each charge that the defect held. A relaxation stops, often at its first step in the second functional, once it is predicted to gain under 4 meV more in the first or 8 meV in the second, and that gain is counted. One that runs out of steps may have up to 50 meV left. The size correction (after Kumagai and Oba) uses a static permittivity of 13.0 to 16.7 by axis.", "Only its likeliest places were calculated, so a lower one may have been missed. Only the nearest neighbours are listed, so longer bonds may be left out.", "The remaining notes are on the crystal's structure and ground state.", "The gap of an oxide of Zn, Cd, In or tetravalent Sn in r²SCAN is often half the real one."], "caution": "Some of these results are doubtful; see the notes after them.", "structure": {"cell": {"a": 16.709, "b": 6.135, "c": 5.983}, "sites": [["Ba", "8c", 0.1089, 0.0153, 0], ["In", "4a", 0, 0, 0.4952], ["In", "4b", 0.25, 0.5633, 0.0263], ["O", "4b", 0.25, 0.6332, 0.3687], ["O", "8c", 0.0081, 0.7459, 0.2488], ["O", "8c", 0.1371, 0.0537, 0.4742]], "relaxed_in": "r²SCAN", "starting_structure": "a calculated one from the Materials Project"}, "values": {"host_band_gap_eV": 2.19, "stable_charges": [1, -1], "further_charges_may_be_stable": true, "transition_levels": [{"charges": "+1/-1", "above_valence_band_eV": 2.13, "below_conduction_band_eV": 0.05}]}, "ground_state": {"method": "r²SCAN", "program": "our DFT code", "energy_above_hull_meV_per_atom": 1, "magnetic_order": "none"}, "notes_on_the_results": {"notes": ["VASP then ran HSE06 on three of the defect's structures and on the perfect cell, with the atoms held. Those are the states that were stable in r²SCAN or might become so, and the hybrid hasn't tested any other charge. The valence-band top is the perfect cell's highest level, moved by r²SCAN's step from its k-point to the true top, and the gap of 2.2 eV is HSE06's by our DFT code.", "As the Fermi level rises through the gap, the defect's charge goes from +1 to −1. (+1/−1) lies 2.13 eV above the valence-band top and 0.05 eV below the conduction-band bottom. It takes more than one electron at once, but there the charge 0 lies 0.03 eV higher by a hydrogen-like estimate, so near that a negative U isn't shown.", "Counting from the valence-band top, the study from r²SCAN's energies, in the same gap, has (+1/−1) at 1.97 eV.", "At a charge of +1, it has 1 O at 0.97 Å. At a charge of −1, it has 2 In at 2.01 to 2.43 Å and 2 Ba at 2.92 Å.", "The level (+1/−1) lies so near the conduction-band bottom that the charge −1 may not be stable.", "The remaining notes are on the crystal's structure and ground state.", "Learned potentials relaxed some other structures of this formula and put them higher, and DFT didn't calculate them, so one may still be lower."]}, "run_times": {"this_property": ["Our DFT code, r²SCAN single point (18 atoms, 32 k-points): 19 s on 4 vCPUs (Intel Xeon Platinum 8375C).", "Our DFT code, HSE06 single point (18 atoms, 64 k-points): 1.8 min on 16 vCPUs (AMD EPYC).", "Our DFT code, r²SCAN single point with band energies (18 atoms, 64 k-points, bands at 4 k-points): 21 s on 4 vCPUs (AMD EPYC).", "Our DFT code, r²SCAN DFPT Γ-point phonons, permittivity and Born charges with their ground state (18 atoms, 72 k-points, further k-points of its own for the field's response): 2.1 min on 16 vCPUs (Intel Xeon).", "pydefect, finite-size charge corrections, 13 runs: 2 to 3 s each on 4 vCPUs, summing to 28 s.", "Its runs, timed or not, include those on the perfect crystal, and the semilocal search for the defect's structures."]}}